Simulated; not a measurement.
{"material": "amorphous SiO₂/largely crystalline HfO₂ with an oxide layer of 50% Sc and 50% Te", "family": "dipole layers between amorphous silica and largely crystalline hafnia", "design": {"dopant": "Sc", "codopant": "Te", "share": 50}, "added_cations_1e14_per_cm2": {"Sc": 3.63, "Te": 3.63}, "method": "Learned potentials made this structure. NEP89 quenched the two films, and PET-MAD relaxed them, and then, with every mass set to 25 u, melted the middle of the stack at 5000 K, held it at 3200 K for 4.5 ps, cooled it to 1400 K in 9 ps and then to 100 K, and relaxed it. r²SCAN at 500 eV (PAW, Γ point, dipole correction) then relaxed it for up to 12 steps, towards 0.12 eV/Å. Atoms tagged 0 stayed where the potentials put them, and those tagged 2 moved as one body. The undoped stacks' and crystalline oxides' values were calculated beforehand in the DFT code, with the same PAW files. A threshold shift is the vacuum step of a blank, which is the same stack with a layer of HfO₂, less this stack's.", "check_against_measurements": "This method missed its check: for six elements, differences between mean shifts were 0.32 V off, where 0.25 was allowed and predicting no change gives 0.44. That supports a large change's direction, and not its size. The other quantities are unchecked. Measured with Sc alone, in other stacks: −0.05 V for a whole film of its oxide, with fixed charge taken out (Adachi et al., ECS Transactions 11(4), 157, 2007). No measured shift was compared for Te.", "limits": "There is no silicon channel, gate metal or fixed charge, and the layer was put at the interface by hand. The potentials have no explicit long-range electrostatics. PET-MAD's energies favour large dipoles more than r²SCAN's do, so it probably exaggerates differences between layers. The slab's free faces can set its gap. The melt's height is fixed by an assumed volume for each oxide, which the added thickness mostly repeats.", "note": "This is one small glass. Its step scatters from glass to glass by 0.6 to 1.2 V, depending on the layer, so only the mean of many is a prediction. A state's shares are as the DFT code divides it among the atoms, and another division would give other shares.", "zero_of_the_shifts": "The blank only adds HfO₂ to HfO₂, which should shift nothing, yet its vacuum step lies 0.26 ± 0.05 V from that of the stack with no layer, for an unknown cause. So the zero of these shifts is unsure by about that much, and those from the blank were mostly more negative than the measured ones.", "threshold_shift_of_all_cells_V": {"mean": -0.511, "standard_error": 0.065, "cells": 126, "mean_from_the_stack_with_no_layer": -0.248}, "r2SCAN": {"vacuum_step_hafnia_less_silica_eV": -1.691, "slab_gap_eV": 4.061, "highest_filled_state_shares": {"Si": 0.01, "O": 0.87, "Hf": 0.02, "Te": 0.09, "Sc": 0.01}, "lowest_empty_state_shares": {"Si": 0.01, "O": 0.43, "Hf": 0.06, "Te": 0.44, "Sc": 0.07}, "threshold_shift_V": 0.319, "largest_force_left_eV_per_angstrom": 0.12, "dopants": {"Sc": {"effective_coordination_number": 5.24, "oxygen_bond_angstrom": 2.093, "share_of_its_oxygens_on_Si": 0.17, "share_of_its_oxygens_on_Hf": 0.7}, "Te": {"effective_coordination_number": 3.15, "oxygen_bond_angstrom": 1.908, "share_of_its_oxygens_on_Si": 0.33, "share_of_its_oxygens_on_Hf": 0.33}}, "Si_O_Si_bridges": 43, "oxygens_on_one_Si": 10, "O_O_bonds": 0}, "structure_from_the_learned_potentials": {"cell_angstrom": [10.5, 10.5, 29.0], "elements": "Si Si Si O Si O Si O O O O Si Si Si Si O O Si O Si Si O O Si O Si O O Si O O Si O Si O Si Si O Si Si Si O O O O O O O O Si O O O O Si O O O O O O O O O O O O O O O O O O Hf Hf O O O O O O O O O Hf O O O O O O O O Hf O O O Hf O Hf O O Hf O Hf Hf Hf O O O Hf O O Hf Hf O O Hf O O Hf Hf O O O Hf Hf O O Hf Hf O Hf O O O O Hf Hf O O Hf O O O O Te O Te O O O Sc O Sc O O O O Sc O Te Te O Sc O", "tags": "1011110001110111010111011010011010000100011100000101010010010000010101112111121121112221222121112212112211222222221122221121211112112121121212211111111111111111111111", "positions_angstrom": [[2.988, 7.186, 11.168], [4.583, 10.281, 5.991], [5.528, 6.009, 10.796], [0.939, 10.319, 10.108], [9.405, 8.825, 12.031], [8.192, 3.827, 10.009], [7.96, 3.932, 8.377], [3.571, 0.845, 5.233], [2.392, 4.998, 7.495], [0.364, 2.189, 11.045], [5.898, 6.934, 9.526], [6.692, 9.596, 13.013], [2.43, 1.911, 5.75], [5.286, 7.774, 14.972], [4.485, 3.177, 10.265], [3.324, 0.568, 9.763], [4.439, 0.126, 7.594], [1.811, 2.41, 11.803], [9.932, 1.533, 7.249], [8.341, 5.169, 10.956], [10.231, 0.741, 10.669], [4.478, 6.794, 11.744], [4.771, 2.489, 8.772], [2.397, 10.315, 10.828], [4.803, 4.73, 10.133], [3.667, 1.329, 8.396], [3.04, 6.689, 9.62], [2.744, 3.464, 5.322], [8.448, 7.494, 6.548], [0.3, 8.86, 16.166], [2.312, 0.852, 12.121], [3.612, 7.319, 6.278], [1.844, 6.474, 12.02], [7.721, 10.218, 5.81], [0.664, 5.128, 5.629], [2.115, 6.365, 8.327], [6.062, 6.389, 8.017], [9.473, 5.177, 12.084], [2.249, 4.91, 5.87], [8.604, 1.15, 8.103], [9.87, 1.815, 5.646], [2.922, 3.075, 10.803], [9.838, 8.239, 10.577], [8.597, 6.245, 9.767], [9.361, 3.34, 5.308], [0.924, 1.578, 5.181], [7.606, 2.42, 7.918], [9.434, 7.773, 7.826], [8.337, 8.736, 5.507], [9.786, 7.208, 9.297], [4.711, 6.505, 7.156], [5.492, 2.589, 11.355], [7.852, 10.403, 7.422], [9.658, 10.447, 11.981], [9.651, 4.77, 6.052], [9.295, 4.494, 7.624], [0.65, 6.396, 9.028], [6.132, 10.405, 5.464], [3.072, 6.178, 5.222], [6.866, 5.532, 11.589], [4.128, 8.732, 5.692], [7.008, 7.414, 7.242], [8.808, 6.131, 5.718], [6.715, 4.896, 8.006], [2.352, 7.602, 7.288], [10.222, 8.122, 13.264], [8.712, 0.802, 5.066], [2.844, 8.833, 11.245], [2.51, 1.845, 7.377], [9.011, 0.866, 9.631], [7.837, 8.615, 12.41], [1.488, 3.32, 13.109], [8.649, 1.664, 23.86], [3.089, 6.958, 19.765], [8.535, 0.043, 19.779], [3.383, 2.287, 15.595], [9.658, 10.467, 18.174], [8.618, 3.415, 21.906], [7.194, 3.911, 14.44], [9.888, 5.192, 20.281], [0.964, 8.65, 23.934], [4.456, 8.638, 20.165], [7.405, 4.898, 19.679], [7.58, 4.923, 16.981], [4.773, 5.152, 22.39], [8.652, 8.656, 23.87], [8.616, 10.403, 21.914], [1.215, 6.641, 14.887], [5.893, 3.406, 22.094], [3.403, 1.657, 23.872], [8.621, 6.914, 21.905], [4.477, 1.538, 20.301], [0.648, 6.908, 22.105], [3.476, 3.41, 19.833], [3.682, 7.716, 15.318], [9.43, 8.649, 20.162], [3.404, 8.647, 23.86], [7.362, 6.905, 23.486], [1.816, 6.925, 17.929], [10.029, 5.16, 22.392], [5.027, 3.379, 18.581], [10.146, 4.378, 14.932], [7.357, 3.41, 23.486], [3.369, 6.886, 21.912], [8.511, 6.764, 19.775], [3.048, 10.362, 19.698], [10.029, 8.655, 22.403], [3.363, 10.409, 21.916], [3.364, 3.396, 21.907], [3.402, 5.143, 23.866], [10.029, 1.658, 22.399], [0.962, 1.658, 23.929], [0.959, 5.158, 23.924], [7.36, 10.407, 23.494], [1.595, 3.326, 15.282], [1.691, 10.304, 18.2], [0.641, 3.408, 22.108], [2.113, 10.404, 23.504], [6.213, 8.653, 23.918], [0.642, 10.405, 22.12], [8.714, 3.387, 19.814], [5.837, 5.286, 18.358], [6.208, 5.156, 23.916], [1.889, 8.581, 19.962], [8.649, 5.164, 23.857], [0.574, 5.243, 18.444], [5.546, 8.67, 18.224], [5.933, 1.636, 16.565], [6.827, 10.0, 18.957], [2.112, 6.9, 23.497], [3.011, 6.099, 16.341], [5.264, 2.241, 13.87], [4.772, 1.657, 22.396], [2.134, 2.0, 19.326], [6.21, 1.663, 23.919], [4.347, 10.368, 18.148], [6.812, 7.187, 18.844], [4.78, 8.651, 22.394], [0.529, 1.472, 18.123], [5.888, 10.407, 22.11], [9.771, 6.798, 18.238], [2.113, 3.404, 23.495], [5.894, 6.902, 22.096], [4.601, 5.295, 20.221], [5.506, 8.764, 13.686], [4.746, 5.018, 16.613], [6.735, 1.813, 12.625], [7.472, 1.896, 19.454], [8.302, 5.192, 15.237], [3.076, 4.816, 14.701], [1.736, 4.493, 16.939], [2.104, 5.041, 19.738], [5.731, 1.42, 18.589], [5.859, 6.315, 14.585], [0.473, 8.674, 18.28], [7.156, 0.306, 14.024], [9.891, 1.616, 20.283], [10.078, 3.428, 18.319], [4.328, 6.895, 18.119], [0.648, 5.414, 13.128], [0.758, 1.846, 16.235], [1.166, 8.498, 14.59], [4.722, 1.0, 15.341], [5.963, 8.471, 16.281], [5.113, 4.454, 14.775], [6.144, 0.126, 11.829]]}, "structure_after_r2SCAN": {"cell_angstrom": [10.5, 10.5, 29.0], "elements": "Si Si Si O Si O Si O O O O Si Si Si Si O O Si O Si Si O O Si O Si O O Si O O Si O Si O Si Si O Si Si Si O O O O O O O O Si O O O O Si O O O O O O O O O O O O O O O O O O Hf Hf O O O O O O O O O Hf O O O O O O O O Hf O O O Hf O Hf O O Hf O Hf Hf Hf O O O Hf O O Hf Hf O O Hf O O Hf Hf O O O Hf Hf O O Hf Hf O Hf O O O O Hf Hf O O Hf O O O O Te O Te O O O Sc O Sc O O O O Sc O Te Te O Sc O", "tags": "1011110001110111010111011010011010000100011100000101010010010000010101112111121121112221222121112212112211222222221122221121211112112121121212211111111111111111111111", "positions_angstrom": [[2.988, 7.143, 11.149], [4.583, 10.281, 5.991], [5.536, 6.0, 10.786], [0.966, 10.259, 10.009], [9.456, 8.78, 11.972], [8.202, 3.818, 10.0], [7.96, 3.932, 8.377], [3.571, 0.845, 5.233], [2.392, 4.998, 7.495], [0.415, 2.131, 10.907], [5.899, 6.939, 9.525], [6.702, 9.481, 12.826], [2.43, 1.911, 5.75], [5.331, 7.579, 14.721], [4.534, 3.166, 10.253], [3.346, 0.539, 9.752], [4.439, 0.126, 7.594], [1.835, 2.319, 11.704], [9.932, 1.533, 7.249], [8.344, 5.153, 10.948], [10.266, 0.676, 10.595], [4.467, 6.754, 11.732], [4.771, 2.489, 8.772], [2.405, 10.25, 10.771], [4.805, 4.724, 10.128], [3.667, 1.329, 8.396], [3.05, 6.674, 9.602], [2.744, 3.464, 5.322], [8.448, 7.494, 6.548], [0.4, 8.636, 16.0], [2.302, 0.774, 12.07], [3.612, 7.319, 6.278], [1.831, 6.426, 11.977], [7.721, 10.218, 5.81], [0.664, 5.128, 5.629], [2.115, 6.365, 8.327], [6.062, 6.389, 8.017], [9.476, 5.119, 12.076], [2.249, 4.91, 5.87], [8.604, 1.15, 8.103], [9.87, 1.815, 5.646], [2.982, 3.026, 10.801], [9.936, 8.208, 10.537], [8.608, 6.244, 9.777], [9.361, 3.34, 5.308], [0.924, 1.578, 5.181], [7.606, 2.42, 7.918], [9.434, 7.773, 7.826], [8.337, 8.736, 5.507], [9.802, 7.18, 9.277], [4.711, 6.505, 7.156], [5.597, 2.598, 11.301], [7.852, 10.403, 7.422], [9.724, 10.4, 11.932], [9.651, 4.77, 6.052], [9.295, 4.494, 7.624], [0.648, 6.348, 9.0], [6.132, 10.405, 5.464], [3.072, 6.178, 5.222], [6.872, 5.519, 11.569], [4.128, 8.732, 5.692], [7.008, 7.414, 7.242], [8.808, 6.131, 5.718], [6.715, 4.896, 8.006], [2.352, 7.602, 7.288], [10.223, 8.08, 13.23], [8.712, 0.802, 5.066], [2.836, 8.783, 11.233], [2.51, 1.845, 7.377], [9.0, 0.822, 9.622], [7.88, 8.533, 12.251], [1.465, 3.2, 13.003], [8.785, 1.369, 23.596], [3.223, 6.673, 19.514], [8.653, -0.248, 19.522], [3.437, 2.009, 15.41], [9.769, 10.184, 17.932], [8.755, 3.12, 21.641], [7.287, 3.711, 14.192], [10.021, 4.902, 20.027], [1.101, 8.355, 23.669], [4.598, 8.349, 19.904], [7.542, 4.609, 19.407], [7.646, 4.65, 16.73], [4.91, 4.857, 22.126], [8.789, 8.361, 23.605], [8.752, 10.108, 21.649], [1.265, 6.449, 14.74], [6.03, 3.11, 21.829], [3.54, 1.362, 23.608], [8.758, 6.619, 21.64], [4.611, 1.245, 20.04], [0.785, 6.613, 21.84], [3.609, 3.127, 19.571], [3.736, 7.506, 15.11], [9.573, 8.353, 19.898], [3.541, 8.352, 23.596], [7.499, 6.61, 23.222], [1.927, 6.65, 17.725], [10.165, 4.865, 22.127], [5.17, 3.096, 18.341], [10.177, 4.162, 14.822], [7.494, 3.115, 23.222], [3.506, 6.591, 21.648], [8.625, 6.47, 19.51], [3.184, 10.085, 19.443], [10.165, 8.36, 22.139], [3.5, 10.114, 21.651], [3.501, 3.101, 21.642], [3.539, 4.848, 23.602], [10.166, 1.363, 22.134], [1.099, 1.363, 23.664], [1.096, 4.863, 23.66], [7.497, 10.112, 23.23], [1.68, 3.045, 15.114], [1.802, 10.024, 17.979], [0.778, 3.113, 21.843], [2.25, 10.108, 23.239], [6.35, 8.358, 23.653], [0.779, 10.11, 21.856], [8.838, 3.098, 19.552], [5.961, 5.002, 18.085], [6.344, 4.861, 23.651], [2.031, 8.3, 19.733], [8.786, 4.869, 23.593], [0.694, 4.96, 18.214], [5.668, 8.388, 17.969], [6.019, 1.397, 16.332], [6.948, 9.72, 18.696], [2.249, 6.604, 23.233], [3.116, 5.852, 16.112], [5.325, 2.055, 13.709], [4.909, 1.362, 22.132], [2.27, 1.726, 19.066], [6.347, 1.368, 23.655], [4.463, 10.084, 17.884], [6.931, 6.904, 18.587], [4.917, 8.356, 22.129], [0.638, 1.18, 17.9], [6.025, 10.112, 21.845], [9.871, 6.489, 17.976], [2.249, 3.109, 23.23], [6.031, 6.607, 21.831], [4.737, 5.015, 19.961], [5.52, 8.619, 13.467], [4.834, 4.736, 16.366], [6.821, 1.69, 12.484], [7.605, 1.601, 19.214], [8.383, 4.981, 15.017], [3.159, 4.589, 14.467], [1.859, 4.235, 16.711], [2.242, 4.748, 19.489], [5.866, 1.13, 18.343], [5.875, 6.121, 14.318], [0.586, 8.389, 18.08], [7.156, 0.161, 13.876], [10.031, 1.327, 20.016], [10.201, 3.148, 18.067], [4.446, 6.622, 17.853], [0.704, 5.247, 13.05], [0.821, 1.557, 16.004], [1.255, 8.303, 14.433], [4.806, 0.773, 15.124], [6.056, 8.237, 16.021], [5.191, 4.251, 14.506], [6.182, 0.04, 11.656]]}, "run_times": ["melt and quench of 2 cells with the learned potential PET-MAD, 64 runs (166 atoms): 2,055 to 4,814 s each on 4 vCPUs (AMD EPYC, Intel Xeon).", "r²SCAN relaxation, 128 runs (166 atoms): 116 to 928 s each on 16 vCPUs (AMD EPYC, Intel Xeon).", "HSE06 single point, 4 runs (166 atoms): 445 to 542 s each on 16 vCPUs (AMD EPYC)."]}